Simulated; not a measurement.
{"formula": "Hf2Co2Ni", "space_group": "Immm", "property": "electric field gradients and quadrupole couplings", "method": {"name": "r²SCAN", "program": "our DFT code", "known_error": "In our tests on 74 crystals, none a known magnet or with a U, 83 quadrupole couplings lay typically 10% from the measured ones, but small ones can be far off, and in four salts with nearly degenerate d orbitals Fe's Mössbauer splittings were mostly 1.6 to 3 times too large."}, "notes": ["The gradients are for atoms at rest. Vzz is the tensor's principal value of largest size. A coupling is the size of eQVzz/h, for the isotope's tabulated quadrupole moment Q (Stone, IAEA, INDC(NDS)-0833, 2021).", "Spin–orbit coupling is left out, which can move the gradients at and beside Hf. In our tests it moved some heavy elements' by next to nothing, and Bi's in Bi₂Se₃ by over half.", "The gradient at Ni is less sure than the known error says. In our repeats of gradients over 0.3 × 10²¹ V/m² that passed our other checks, our DFT code's and VASP's sizes differed by over a quarter at 17 of 48 sites of Ni and 12 of 44 of Ir, against 4% of all others.", "The gradients are those of the magnetic state, whose order, uneven filling of the orbitals or slight distortion can give a site a gradient or an asymmetry that the structure's symmetry forbids. Where it makes a site's atoms differ, the largest is given. An NQR line leaves out the hyperfine field of that order, which would split it.", "The remaining notes are on the crystal's structure and ground state.", "r²SCAN puts the magnetic metals Cr, Fe and Co too low in energy beside many of their compounds, so one that has been made can seem unstable, most of all where that element is among its competing phases.", "r²SCAN can give a metal moments that are too large, or that the real one lacks, and can choose the wrong order."], "caution": "Some of these results are doubtful; see the notes after them.", "values": {"sites": {"Hf": {"Vzz_1e21_V_per_m2": -9.88, "asymmetry": 0.15, "isotope": "177Hf", "quadrupole_coupling_size_MHz": 805, "highest_NQR_line_MHz": 172}, "Co": {"Vzz_1e21_V_per_m2": 1.07, "asymmetry": 0.43, "Vzz_axis": "along c", "isotope": "59Co", "quadrupole_coupling_size_MHz": 10.8, "highest_NQR_line_MHz": 2.28}, "Ni": {"Vzz_1e21_V_per_m2": 2.08, "asymmetry": 0.13, "isotope": "61Ni", "quadrupole_coupling_size_MHz": 8.13, "highest_NQR_line_MHz": 4.08}}}, "structure": {"cell": {"a": 4.001, "b": 5.006, "c": 7.34}, "sites": [["Hf", "4i", 0, 0, 0.2898], ["Co", "4g", 0, 0.2794, 0], ["Ni", "2b", 0, 0.5, 0.5]], "relaxed_in": "r²SCAN", "starting_structure": "a calculated one from the Alexandria database"}, "ground_state": {"method": "r²SCAN", "program": "our DFT code", "energy_above_hull_meV_per_atom": 158, "magnetic_order": "antiferromagnetic"}, "notes_on_the_results": {"notes": ["By Löwdin's projections, Co's d orbitals hold 7.91 electrons, and dxy + dx²−y² − (dxz + dyz)/2 − dz² is −0.20, with z along the axis of Vzz. These counts move charge from anions to cations, so they compare only between sites with like neighbours, and to about 0.03 electron. A positive imbalance makes Vzz more positive, but uneven p orbitals, which aren't counted, often outweigh it.", "At Hf and Ni, a coarser mesh of k-points may change the gradient by up to a quarter, or by 0.04 × 10²¹ V/m² where it is small."]}, "run_times": {"this_property": ["Our DFT code, r²SCAN single point with electric field gradients, 2 runs (10 atoms, spin-polarised): 74 s (1,188 k-points) and 2.0 min (2,640 k-points) on 16 vCPUs (AMD EPYC).", "Our DFT code, r²SCAN single point (10 atoms, 640 k-points, spin-polarised): 53 s on 16 vCPUs (AMD EPYC).", "Together these used 66 vCPU-minutes."]}}